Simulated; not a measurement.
{"formula": "Sr8Ga16S31", "space_group": "P1", "property": "spin–orbit splittings at the band edges", "method": {"name": "r²SCAN with spin–orbit coupling", "program": "dft", "known_error": "In our tests on 11 semiconductors with no atom heavier than tellurium, r²SCAN's split-off energies were typically 5% under the measured ones (in Carrier and Wei, arXiv:cond-mat/0403409), while its gaps are usually too narrow, and its spin splittings have had only one test against measurement (Sakano et al., arXiv:1205.3005)."}, "notes": ["The bands, and so the gap, were made self-consistent with spin–orbit coupling, with no atom moved.", "Coordinates of k are in the reciprocal axes of the conventional cell.", "The remaining notes are on the crystal's structure and ground state.", "The gap in r²SCAN is typically 20 to 30% too narrow, by our tests."], "structure": {"cell": {"a": 11.897, "b": 12, "c": 12.148, "alpha": 104.98, "beta": 104.66, "gamma": 118.68}, "sites": [["Sr", "1a", 0, 0, 0], ["Sr", "1a", 0.003, 0.5183, 0.004], ["Sr", "1a", 0.2488, 0.7563, 0.5011], ["Sr", "1a", 0.251, 0.2619, 0.4974], ["Sr", "1a", 0.4993, 0.5094, 0.0042], ["Sr", "1a", 0.5035, 0.0115, 0.0011], ["Sr", "1a", 0.7474, 0.7577, 0.5016], ["Sr", "1a", 0.753, 0.2612, 0.4988], ["Ga", "1a", 0.0064, 0.3553, 0.2463], ["Ga", "1a", 0.0153, 0.2482, 0.7537], ["Ga", "1a", 0.0953, 0.7467, 0.7522], ["Ga", "1a", 0.1568, 0.024, 0.7511], ["Ga", "1a", 0.2378, 0.4099, 0.2443], ["Ga", "1a", 0.2367, 0.5214, 0.753], ["Ga", "1a", 0.2666, 0.9186, 0.2524], ["Ga", "1a", 0.4838, 0.2754, 0.2472], ["Ga", "1a", 0.489, 0.7717, 0.2514], ["Ga", "1a", 0.5133, 0.2472, 0.7502], ["Ga", "1a", 0.5959, 0.7484, 0.7542], ["Ga", "1a", 0.6584, 0.0263, 0.7536], ["Ga", "1a", 0.7354, 0.5202, 0.7509], ["Ga", "1a", 0.7616, 0.9976, 0.2494], ["Ga", "1a", 0.764, 0.4918, 0.2497], ["Ga", "1a", 0.986, 0.8527, 0.253], ["S", "1a", 0.0426, 0.8015, 0.0879], ["S", "1a", 0.0419, 0.8018, 0.5879], ["S", "1a", 0.0446, 0.3019, 0.5911], ["S", "1a", 0.2065, 0.4667, 0.9179], ["S", "1a", 0.2089, 0.9684, 0.416], ["S", "1a", 0.2098, 0.9683, 0.9152], ["S", "1a", 0.2155, 0.4751, 0.4343], ["S", "1a", 0.276, 0.2345, 0.2414], ["S", "1a", 0.277, 0.7248, 0.7537], ["S", "1a", 0.287, 0.7383, 0.2531], ["S", "1a", 0.3107, 0.2264, 0.749], ["S", "1a", 0.4411, 0.5452, 0.7556], ["S", "1a", 0.4541, 0.5661, 0.2504], ["S", "1a", 0.4675, 0.0763, 0.2493], ["S", "1a", 0.474, 0.0444, 0.7504], ["S", "1a", 0.5445, 0.3031, 0.0858], ["S", "1a", 0.5445, 0.303, 0.5873], ["S", "1a", 0.5427, 0.8027, 0.0881], ["S", "1a", 0.5468, 0.807, 0.591], ["S", "1a", 0.704, 0.4642, 0.4119], ["S", "1a", 0.7084, 0.9672, 0.4136], ["S", "1a", 0.7055, 0.465, 0.9138], ["S", "1a", 0.7142, 0.9718, 0.9188], ["S", "1a", 0.7755, 0.7234, 0.7514], ["S", "1a", 0.7834, 0.6939, 0.2533], ["S", "1a", 0.794, 0.2013, 0.2466], ["S", "1a", 0.8165, 0.2317, 0.7589], ["S", "1a", 0.9393, 0.5434, 0.752], ["S", "1a", 0.9641, 0.0313, 0.2487], ["S", "1a", 0.9676, 0.5293, 0.2464], ["S", "1a", 0.9765, 0.0466, 0.7566]], "relaxed_in": "r²SCAN", "starting_structure": "a calculated one from the Materials Project"}, "values": {"r²SCAN_gap_without_the_coupling_eV": 2.28, "r²SCAN_gap_with_the_coupling_eV": 2.28, "valence_top_at": "near k = (−0.5, 0.42, 0.17)", "conduction_bottom_at": "zone-boundary point k = (0.5, 0, −0.5)", "valence_spin_splitting_meV": 1, "valence_spin_splitting_coefficient_α_eV_Å": "under 0.05", "conduction_spin_splitting_meV": 0, "conduction_spin_splitting_coefficient_α_eV_Å": "under 0.05"}, "ground_state": {"method": "r²SCAN", "program": "dft", "energy_above_hull_meV_per_atom": 26, "magnetic_order": "none"}, "notes_on_the_results": {"notes": ["Without the coupling, neither edge is a threefold level that lies clear of the other bands, so no split-off energy is given.", "Spins at the valence edge: the band's two branches lie within 1 meV of each other. Near the zone-boundary point k = (0.5, −0.5, 0) they have no splitting that is linear in k, or one with a coefficient under 0.05 eV Å. The fit gives about 0.030, which is too small to be resolved here.", "Spins at the conduction edge: the band's two branches lie within 1 meV of each other. Near the zone-boundary point k = (0.5, 0, −0.5) they have no splitting that is linear in k, or one with a coefficient under 0.05 eV Å. The fit gives about 0.008, which is too small to be resolved here."]}, "run_times": {"this_property": ["r²SCAN+SOC single point with band energies (55 atoms, 8 k-points, with a search for the band edges over many further k-points): 22 min on 16 vCPUs (Intel Xeon)."]}}